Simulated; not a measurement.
{"material": "PtSTe on GaSe", "family": "stacked monolayers of unlike semiconductors", "design": {"first": "GaSe", "second": "PtSTe"}, "what": "The band offsets of one monolayer on another. The barrier for an electron is the second sheet's conduction edge less the first's, and for a hole the first's valence edge less the second's. Where a sheet's two faces are of different elements, the one named last faces the other sheet. A polar sheet's free structure may be given either way up. No sheet's stability was tested. Structures are Cartesian, in Å.", "method": "Each free sheet is relaxed in r²SCAN+rVV10 within its structure type, after a rough relaxation in PBEsol. Its band edges against the vacuum are HSE06's, with r²SCAN's shift by spin–orbit coupling. A slightly strained common cell, relaxed in r²SCAN+rVV10, adds the dipole that joining makes. It stands for a twisted or incommensurate stack, on which the spacing and binding depend. The sheets' mixing of states and screening of each other are left out, as are excitons, and an alloy is one ordered cell. All is in VASP, without spin polarisation.", "check_against_measurements": {"summary": "No barrier for electrons was scored against a measurement in this family. Five between dichalcogenides of Mo, W or Pt were missed by 0.07 eV on average (Baranowski 2017, Li 2021, Catanzaro 2023, Zhao 2024, Zhang 2025). The one that was found for another sheet, from MoS₂ into BN, is converted from two measurements for holes that disagree (Xing 2020, Huberich 2026), and the calculation is 1.3 eV under their mean. The barrier for holes failed its check, mostly through doubtful measurements that it missed by up to 2.8 eV, as from WSe₂ into SnS₂ (Zribi 2019). It was 0.4 to 0.5 eV too small into BN from three dichalcogenides (Ulstrup 2019, Sushko 2020, Magorrian 2022), and 0.4 too large from MoSe₂ into PbI₂ (Xiao 2020). From WS₂ into GaS it is 0.97 eV, against 0.58 for stoichiometric GaS and 0.92 for a sulphur-poor film (Lu 2021). The least change below is a guess from those misses. No binding energy was checked.", "properties": {"barrier for electrons": {"bar": "unchecked", "least_change_taken_as_resolved": "0.6 eV"}}, "failed": {"barrier for holes": "an error in a change of 1.12 eV, against a bar of 0.35 and 1.07 for predicting no change, mostly through three doubtful measurements among nine"}}, "caution": "Some of these results are doubtful; see the notes after them.", "first": {"name": "GaSe", "formula": "GaSe", "structure_type": "like GaSe, with pairs of bonded cations", "edges_against_the_facing_vacuum_eV": {"r2SCAN": {"valence": -6.069, "conduction": -3.491}, "HSE06": {"valence": -6.356, "conduction": -3.353}, "HSE06_with_spin_orbit_shift": {"valence": -6.333, "conduction": -3.35}}, "edges_in_this_cell's_zone": ["0.28 Å⁻¹ from Γ", "Γ"], "gap_eV": 2.983, "least_direct_gap_eV": 3.05, "vacuum_rise_from_far_to_facing_side_eV": 0.0, "before_relaxing": {"symbols": ["Se", "Ga", "Ga", "Se"], "cell": [[3.7268, 0.0, 0.0], [-1.8634, 3.227503, 0.0], [0.0, 0.0, 18.655148]], "positions": [[0.0, 2.151669, 7.0], [0.0, 0.0, 8.107574], [0.0, 0.0, 10.547574], [0.0, 2.151669, 11.655148]]}, "relaxed": {"symbols": ["Se", "Ga", "Ga", "Se"], "cell": [[3.751026, 0.0, 0.0], [-1.875513, 3.248484, 0.0], [0.0, 0.0, 18.760122]], "positions": [[-0.0, 2.165656, 7.0], [-0.0, 0.0, 8.164081], [-0.0, 0.0, 10.596041], [-0.0, 2.165656, 11.760122]]}}, "second": {"name": "PtSTe", "formula": "PtTeS", "structure_type": "octahedra, like CdI₂", "edges_against_the_facing_vacuum_eV": {"r2SCAN": {"valence": -4.989, "conduction": -3.911}, "HSE06": {"valence": -5.158, "conduction": -3.717}, "HSE06_with_spin_orbit_shift": {"valence": -4.976, "conduction": -3.746}}, "edges_in_this_cell's_zone": ["Γ", "K"], "gap_eV": 1.23, "least_direct_gap_eV": 1.786, "vacuum_rise_from_far_to_facing_side_eV": -1.621, "before_relaxing": {"symbols": ["S", "Pt", "Te"], "cell": [[3.4463, 0.0, 0.0], [-1.72315, 2.984583, 0.0], [0.0, 0.0, 17.243592]], "positions": [[-0.0, 1.989722, 7.0], [0.0, 0.0, 8.359818], [1.72315, 0.994861, 10.243592]]}, "relaxed": {"symbols": ["S", "Pt", "Te"], "cell": [[3.755893, 0.0, 0.0], [-1.877947, 3.252699, 0.0], [0.0, 0.0, 16.6527]], "positions": [[-0.0, 2.168466, 7.0], [-0.0, 0.0, 8.208981], [1.877947, 1.084233, 9.6527]]}}, "alignment": "type I, with both carriers lowest in PtSTe", "barriers_from_first_into_second_eV": {"electron": -0.385, "hole": -1.368}, "stack": {"principal_strains": [[0.0006, 0.0006], [-0.0006, -0.0006]], "spacing_A": 3.795, "rigid_binding_meV_per_A2": 12.96, "rise_of_second_sheet_by_the_dipole_eV": 0.011, "before_relaxing": {"symbols": ["Se", "Ga", "Ga", "Se", "Se", "Ga", "Ga", "Se", "Se", "Ga", "Ga", "Se", "Se", "Ga", "Ga", "Se", "Se", "Ga", "Ga", "Se", "Se", "Ga", "Ga", "Se", "Se", "Ga", "Ga", "Se", "S", "Pt", "Te", "S", "Pt", "Te", "S", "Pt", "Te", "S", "Pt", "Te", "S", "Pt", "Te", "S", "Pt", "Te", "S", "Pt", "Te"], "cell": [[9.930723, 0.0, 0.0], [-4.965361, 8.600258, 0.0], [0.0, 0.0, 24.841822]], "positions": [[4.256024, 0.819072, 7.0], [6.384036, 1.228608, 8.164081], [6.384036, 1.228608, 10.596041], [4.256024, 0.819072, 11.760122], [3.546687, 4.504897, 7.0], [5.674699, 4.914433, 8.164081], [5.674699, 4.914433, 10.596041], [3.546687, 4.504897, 11.760122], [0.709337, 2.047681, 7.0], [2.837349, 2.457217, 8.164081], [2.837349, 2.457217, 10.596041], [0.709337, 2.047681, 11.760122], [2.83735, 8.190722, 7.0], [0.0, 0.0, 8.164081], [0.0, 0.0, 10.596041], [2.83735, 8.190722, 11.760122], [0.0, 5.733506, 7.0], [2.128012, 6.143042, 8.164081], [2.128012, 6.143042, 10.596041], [0.0, 5.733506, 11.760122], [7.093373, 3.276289, 7.0], [-0.709337, 3.685825, 8.164081], [-0.709337, 3.685825, 10.596041], [7.093373, 3.276289, 11.760122], [-3.546686, 6.962114, 7.0], [-1.418674, 7.37165, 8.164081], [-1.418674, 7.37165, 10.596041], [-3.546686, 6.962114, 11.760122], [5.984698, 0.989072, 17.841822], [7.403373, 2.627217, 16.632841], [5.275361, 3.036753, 15.189122], [3.147349, 3.446289, 17.841822], [4.566024, 5.084433, 16.632841], [2.438012, 5.49397, 15.189122], [-2.527349, 8.360723, 17.841822], [3.856687, 1.398608, 16.632841], [1.728674, 1.808145, 15.189122], [0.31, 5.903506, 17.841822], [1.728675, 7.54165, 16.632841], [-0.399338, 7.951187, 15.189122], [-0.399337, 2.217681, 17.841822], [1.019337, 3.855825, 16.632841], [-1.108675, 4.265362, 15.189122], [3.856687, 7.132114, 17.841822], [0.31, 0.17, 16.632841], [8.11271, 0.579537, 15.189122], [6.694036, 4.674898, 17.841822], [-1.818012, 6.313042, 16.632841], [5.984698, 6.722578, 15.189122]]}, "relaxed": {"symbols": ["Se", "Ga", "Ga", "Se", "Se", "Ga", "Ga", "Se", "Se", "Ga", "Ga", "Se", "Se", "Ga", "Ga", "Se", "Se", "Ga", "Ga", "Se", "Se", "Ga", "Ga", "Se", "Se", "Ga", "Ga", "Se", "S", "Pt", "Te", "S", "Pt", "Te", "S", "Pt", "Te", "S", "Pt", "Te", "S", "Pt", "Te", "S", "Pt", "Te", "S", "Pt", "Te"], "cell": [[9.930723, 0.0, 0.0], [-4.965361, 8.600258, 0.0], [0.0, 0.0, 25.212361]], "positions": [[4.256256, 0.819169, 7.000237], [6.384814, 1.231736, 8.160671], [6.383374, 1.230586, 10.595363], [4.254824, 0.821107, 11.762471], [3.546655, 4.504746, 7.0], [5.671614, 4.913495, 8.160764], [5.673344, 4.91249, 10.594598], [3.547952, 4.5042, 11.761924], [0.709563, 2.047766, 7.000449], [2.839385, 2.455208, 8.16088], [2.839537, 2.456751, 10.594892], [0.706013, 2.048928, 11.758605], [2.836967, 8.190896, 7.00059], [-0.000177, 0.000219, 8.159714], [-0.000302, 0.000447, 10.593604], [2.835795, 8.186756, 11.758706], [-2.1e-05, 5.733534, 7.000753], [2.126389, 6.142364, 8.161102], [2.126889, 6.143317, 10.594732], [0.001208, 5.734266, 11.761916], [7.093329, 3.276363, 7.000111], [-0.708802, 3.687575, 8.161097], [-0.709123, 3.686365, 10.594881], [7.094848, 3.27599, 11.763427], [-3.546725, 6.961859, 7.00073], [-1.417252, 7.37049, 8.160855], [-1.417835, 7.371023, 10.594489], [-3.54415, 6.963402, 11.754093], [5.98491, 0.988996, 18.212361], [7.40298, 2.627489, 17.001605], [5.274696, 3.035929, 15.552731], [3.146525, 3.445214, 18.211218], [4.565864, 5.084342, 17.001861], [2.436919, 5.495957, 15.553971], [-2.526525, 8.36001, 18.211405], [3.857382, 1.398726, 17.001701], [1.733467, 1.807008, 15.556819], [0.310026, 5.903303, 18.211164], [1.728169, 7.541588, 17.001491], [-0.398894, 7.950457, 15.554092], [-0.3996, 2.21824, 18.211557], [1.018693, 3.855991, 17.000552], [-1.10967, 4.263709, 15.552594], [3.857305, 7.132436, 18.211699], [0.309677, 0.170192, 17.002409], [8.112723, 0.583848, 15.557054], [6.693845, 4.67521, 18.211153], [-1.817077, 6.312302, 17.00138], [5.982168, 6.720706, 15.561478]]}}, "notes_on_the_results": {"warnings": ["One barrier is too near zero for this method to settle the type of alignment."]}, "run_times": ["r²SCAN+rVV10 relaxation of a free sheet in VASP, on 9×9 k-points (4 atoms): 320 s on 16 vCPUs (AMD EPYC).", "r²SCAN and HSE06 bands of a free sheet in VASP, on 12×12 k-points, 2 runs (3 to 4 atoms): 122 to 232 s each on 16 vCPUs (AMD EPYC).", "r²SCAN bands of a free sheet with spin–orbit coupling in VASP, on 24×24 k-points, 2 runs (3 to 4 atoms): 206 to 278 s each on 16 vCPUs (AMD EPYC, Intel Xeon).", "r²SCAN+rVV10 relaxation of a free sheet in VASP, on 8×8 k-points (3 atoms): 341 s on 16 vCPUs (Intel Xeon).", "r²SCAN+rVV10 search for the stack's spacing in VASP, on 3×3 k-points (49 atoms): 2,893 s on 16 vCPUs (AMD EPYC).", "r²SCAN+rVV10 relaxation of the stack in VASP, on 3×3 k-points (49 atoms): 1,136 s on 16 vCPUs (AMD EPYC).", "r²SCAN+rVV10 energy and dipole of the stack in VASP, on 3×3 k-points (49 atoms): 1,055 s on 16 vCPUs (Intel Xeon).", "r²SCAN+rVV10 energy and dipole of the stack's lower sheet in VASP, on 3×3 k-points (28 atoms): 756 s on 16 vCPUs (AMD EPYC).", "r²SCAN+rVV10 energy and dipole of the stack's upper sheet in VASP, on 3×3 k-points (21 atoms): 403 s on 16 vCPUs (AMD EPYC)."]}